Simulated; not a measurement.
{"formula": "AlF3", "space_group": "Cmcm", "property": "lattice thermal conductivity", "of": {"temperature_K": 600}, "method": {"name": "the phonons' Boltzmann equation with three-phonon, four-phonon and isotope scattering, and wave-like tunnelling between branches, on forces from r²SCAN", "program": "The DFT code, phono3py 4.13 and FourPhonon 1.3, with our own scripts for the force constants", "known_error": "In our test of r²SCAN near 300 K on 44 crystals that are bonded in three dimensions, it lay typically 13% above single crystals' measured values and 50% above polycrystals', and one in ten was off by a factor of 2."}, "notes": ["The conductivity is a mean over directions, for the perfect lattice as it is at 0 K, whether or not that survives to this temperature.", "The force constants were fitted to the forces in 58 randomly displaced supercells, with Born charges found by perturbation theory with r²SCAN.", "The strongest bonds set the cubic forces' share, which says little of a loosely held atom.", "The carriers' medians are weighted by the heat that each mode carries, and that of the free path needn't be the product of the other two. These medians follow whichever modes still carry the heat, so more scattering can raise them.", "Branches are counted from the lowest at each wavevector.", "The phonons' mesh has 294 wavevectors, and a listed mode's share of the heat is that of all its equivalent wavevectors together. The modes nearest Γ also stand for the longer waves that the mesh misses, so their shares, and those of the lowest frequencies, depend on the mesh.", "Tunnelling between branches is in the conductivity, and is left out of the shares of the heat and of the medians.", "The grains' walls are taken to scatter every phonon. The values by axis within one grain have the bulk crystal's tunnelling.", "An element's sites are numbered in the order in which the structure lists them.", "Wavevectors q are in the reciprocal axes of the conventional cell.", "The remaining notes are on the crystal's structure and ground state.", "A real form can lie above another if it is made at high pressure or temperature. DFT can also misrank two forms, as r²SCAN puts rutile above anatase, and hcp Co above bcc.", "The gap of a halide in r²SCAN is typically 25 to 35% too narrow, by our tests."], "values": {"conductivity_W_per_m_K": 5.8, "conductivity_by_axis_W_per_m_K": {"a": 5.4, "b": 4.9, "c": 7.1}, "isotopically_pure_conductivity_W_per_m_K": 5.8, "conductivity_in_100_nm_grains_W_per_m_K": 5.3, "conductivity_by_axis_within_one_100_nm_grain_W_per_m_K": {"a": 4.9, "b": 4.5, "c": 6.5}, "frequency_below_which_heat_is_carried_in_100_nm_grains_cm-1": {"50%": 192, "90%": 492}, "percent_of_heat_by_the_lowest_three_branches_in_100_nm_grains": 31, "lattice_thermal_diffusivity_mm2_per_s": 1.9, "isochoric_heat_capacity_MJ_per_m3_K": 3.12, "heat_carriers": {"median_free_path_nm": 3.3, "median_speed_km_per_s": 3.3, "median_lifetime_ps": 1.3, "percent_of_heat_capacity_that_carries_half_the_heat": 7.7}, "frequency_below_which_heat_is_carried_cm-1": {"50%": 164, "90%": 478}, "percent_of_heat_by_frequency_cm-1": {"0 to 100": 34, "100 to 200": 22, "200 to 300": 12, "300 to 400": 14, "400 to 500": 10, "500 to 600": 5, "over 600": 4}, "percent_of_heat_by_branch": {"1": 20, "2": 12, "3": 7, "4": 3, "5": 2, "6": 2, "7 to 72": 55}, "modes_that_carry_the_most_heat": [{"branch": 1, "at": "q = (1/7, 0, 0)", "equivalent_wavevectors": 2, "frequency_cm-1": 28, "speed_km_per_s": 4.0, "lifetime_ps": 48, "percent_of_heat": 2.7}, {"branch": 1, "at": "q = (0, 0, 1/7)", "equivalent_wavevectors": 2, "frequency_cm-1": 27, "speed_km_per_s": 3.9, "lifetime_ps": 48, "percent_of_heat": 2.5}, {"branch": 1, "at": "q = (0, 1/3, 0)", "equivalent_wavevectors": 2, "frequency_cm-1": 38, "speed_km_per_s": 4.0, "lifetime_ps": 24, "percent_of_heat": 2.0}, {"branch": 1, "at": "q = (1/7, 1/3, 0)", "equivalent_wavevectors": 4, "frequency_cm-1": 47, "speed_km_per_s": 3.9, "lifetime_ps": 17, "percent_of_heat": 1.9}, {"branch": 2, "at": "q = (0, 0, 1/7)", "equivalent_wavevectors": 2, "frequency_cm-1": 28, "speed_km_per_s": 4.0, "lifetime_ps": 31, "percent_of_heat": 1.7}, {"branch": 3, "at": "q = (1/7, 0, 1/7)", "equivalent_wavevectors": 4, "frequency_cm-1": 61, "speed_km_per_s": 6.1, "lifetime_ps": 4.4, "percent_of_heat": 1.0}, {"branch": 2, "at": "q = (1/7, 1/3, 1/7)", "equivalent_wavevectors": 8, "frequency_cm-1": 66, "speed_km_per_s": 4.9, "lifetime_ps": 3.0, "percent_of_heat": 0.9}, {"branch": 1, "at": "q = (1/7, 0, 1/7)", "equivalent_wavevectors": 4, "frequency_cm-1": 44, "speed_km_per_s": 4.5, "lifetime_ps": 7.3, "percent_of_heat": 0.9}], "heat_capacity_weighted_anharmonic_linewidth_percent_of_frequency": 2.8, "cubic_forces_at_classical_thermal_displacements_percent_of_harmonic": 20, "four_phonon_percent_of_heat_carrying_phonons_scattering": 15, "tunnelling_percent_of_conductivity": 22}, "structure": {"cell": {"a": 6.927, "b": 11.936, "c": 7.083}, "sites": [["Al", "4a", 0, 0, 0], ["Al", "8d", 0.25, 0.25, 0], ["F", "4c", 0, 0.0274, 0.25], ["F", "8f", 0, 0.2861, 0.0355], ["F", "8g", 0.2223, 0.7269, 0.25], ["F", "16h", 0.1841, 0.1051, 0.5313]], "relaxed_in": "r²SCAN", "starting_structure": "a measured one from the Crystallography Open Database"}, "ground_state": {"method": "r²SCAN", "program": "dft", "energy_above_hull_meV_per_atom": 8, "magnetic_order": "none"}, "notes_on_the_results": {"notes": ["The conductivity would be 16% higher without four-phonon scattering, and 2% lower in the relaxation-time approximation.", "Our own correction for the longest sound waves, which phono3py's mesh samples poorly, gives 6% of the conductivity.", "Tunnelling isn't calculated again for the mean values without four-phonon scattering, with one isotope of each element and in grains, but is held at 1.3 W/(m K).", "By the fitted force constants, the lowest optical mode at Γ is 69 cm⁻¹, with 100% of its kinetic energy on F (53% on F4 and 24% on F3); and the lowest mode of the waves that double the cell, at q = (1/2, 1/2, 0), is 70 cm⁻¹, with 72% of its kinetic energy on F (32% on F4 and 14% on F2) and 28% on Al (14% on Al1 and 14% on Al2).", "A separate calculation of its harmonic spectrum, by frozen waves, found no imaginary mode at its own wavevectors.", "The remaining notes are on the crystal's structure and ground state.", "The crystal lies 8 meV per atom above another structure of this formula, a measured one (COD 1000467) in space group R-3c."]}, "run_times": {"this_property": ["Drawing of randomly displaced supercells: 2 s on 4 vCPUs (AMD EPYC).", "r²SCAN single point, 54 runs: from 7 s (120 atoms, 2 k-points) to 26 s (120 atoms, 2×2×2 k-mesh) on 16 vCPUs (AMD EPYC), summing to 11 min.", "r²SCAN single point, 8 runs (72 atoms, 4 k-points): 16 to 23 s each on 4 vCPUs (AMD EPYC), summing to 2.6 min.", "r²SCAN DFPT permittivity and Born charges with their ground state (24 atoms, 36 k-points, further k-points of its own for the field's response): 9 s on 16 vCPUs (AMD EPYC).", "phono3py and FourPhonon, phonon Boltzmann transport with three-phonon scattering and randomly sampled four-phonon processes, after a fit of force constants to given forces (24 atoms, 294 three-phonon q-points): 4.0 min on 16 vCPUs (AMD EPYC).", "Together these used 4.3 vCPU-hours."]}}